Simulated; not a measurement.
{"formula": "LaGaTe2", "space_group": "P2_1/m", "property": "point defect", "of": {"defect": "interstitial H"}, "method": {"name": "HSE06 supercell at one k-point, with the atoms held where r²SCAN+rVV10 left them after a search in PBEsol, and corrected for its size", "program": "VASP 6.6.1, with our DFT code for the band gap and the permittivities, and pydefect 0.10.1 for the correction", "known_error": "Hydrogen's levels were 0.09 eV from measured ones on average in eight semiconductors."}, "notes": ["Charges from +1 to −1 were calculated, in a supercell of 48 atoms whose images lie 11.0 Å apart. There, at one mean-value k-point, away from Γ, VASP relaxed 13 defect structures with PBEsol, and then, with r²SCAN+rVV10, the best at each charge that the defect held. A relaxation stops, often at its first step in the second functional, once it is predicted to gain under 4 meV more in the first or 8 meV in the second, and that gain is counted. One that runs out of steps may have up to 50 meV left. The size correction (after Kumagai and Oba) uses a static permittivity of 20 to 39 by axis.", "Only its likeliest places were calculated, so a lower one may have been missed. Only the nearest neighbours are listed, so longer bonds may be left out.", "The remaining notes are on the crystal's structure and ground state.", "The gap in r²SCAN+rVV10 is typically 20 to 30% too narrow, by our tests."], "caution": "Some of these results are doubtful; see the notes after them.", "structure": {"cell": {"a": 6.293, "b": 4.503, "c": 8.839, "beta": 110.32}, "sites": [["La", "2e", 0.1359, 0.25, 0.2919], ["Ga", "2e", 0.2663, 0.25, 0.8125], ["Te", "2e", 0.7043, 0.25, 0.4207], ["Te", "2e", 0.7241, 0.25, 0.9306]], "relaxed_in": "r²SCAN+rVV10", "starting_structure": "a calculated one from the Alexandria database"}, "values": {"host_band_gap_eV": 1.52, "stable_charges": [1, -1], "further_charges_may_be_stable": true, "transition_levels": [{"charges": "+1/-1", "above_valence_band_eV": 1.11, "below_conduction_band_eV": 0.42}]}, "ground_state": {"method": "r²SCAN+rVV10", "program": "our DFT code", "energy_above_hull_meV_per_atom": 23, "magnetic_order": "none"}, "notes_on_the_results": {"notes": ["VASP then ran HSE06 on three of the defect's structures and on the perfect cell, with the atoms held. Those are the states that were stable in r²SCAN or might become so, and the hybrid hasn't tested any other charge. The valence-band top is the perfect cell's highest level, moved by r²SCAN's step from its k-point to the true top, and the gap of 1.5 eV is HSE06's by our DFT code. These values leave out spin–orbit coupling, which narrows the ground state's gap by 0.06 eV.", "As the Fermi level rises through the gap, the defect's charge goes from +1 to −1. (+1/−1) lies 1.11 eV above the valence-band top and 0.42 eV below the conduction-band bottom. It takes more than one electron at once, but there the charge 0 lies 0.09 eV higher, so near that a negative U isn't shown.", "Counting from the valence-band top, the study from r²SCAN+rVV10's energies, in the same gap, has (+1/−1) at 1.05 eV.", "At a charge of +1, it has 1 Ga at 1.58 Å, and one Ga atom has moved 0.8 Å away from it. At a charge of −1, it has 1 Ga at 2.06 Å and 2 La at 2.17 Å.", "Much of the conduction-band bottom lies on La, whose 4f levels r²SCAN+rVV10 misplaces, so the defect's levels are less sure than usual."]}, "run_times": {"this_property": ["Our DFT code, r²SCAN single point, 2 runs (8 atoms): 6 s (36 k-points) and 18 s (160 k-points) on 4 vCPUs (Intel Xeon).", "Our DFT code, r²SCAN single point with band energies, 4 runs (8 atoms, 36 k-points): from 8 s (bands at 20 k-points) to 18 s (bands at 110 k-points) on 4 vCPUs, summing to 52 s.", "Our DFT code, r²SCAN single point with band energies (8 atoms, 36 k-points, bands at 46 k-points): 5 s on 16 vCPUs (AMD EPYC).", "Our DFT code, HSE06 single point with band energies (8 atoms, 72 k-points, bands at 6 k-points): 4.0 min on 16 vCPUs (Intel Xeon).", "Our DFT code, r²SCAN single point with band energies (8 atoms, 96 k-points, bands at 4 k-points): 7 s on 4 vCPUs (AMD EPYC 9R45).", "Our DFT code, r²SCAN DFPT Γ-point phonons, permittivity and Born charges with their ground state (8 atoms, 96 k-points, 288-point k-mesh for the density and further k-points of its own for the field's response): 99 s on 16 vCPUs (AMD EPYC).", "pydefect, finite-size charge corrections, 15 runs: 2 to 5 s each on 4 vCPUs, summing to 47 s.", "Its runs, timed or not, include those on the perfect crystal, and the semilocal search for the defect's structures."]}}